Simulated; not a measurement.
{"step": "H in the O vacancy + H on a nearby anion → the vacancy + H₂, in a cell of charge +2", "site": "a vacancy of O", "place": "4.8 Å into the amorphous Al₂O₃ from interface 1, the Ga face, (0001), of GaN under Al₂O₃", "stack": "Al₂O₃ on GaN(0001)", "series": ["the reactions of one O vacancy (at O207, a vacancy of O) in a stack of Al₂O₃ on GaN(0001), by the reagent", "the step H in the O vacancy + H on a nearby anion → the vacancy + H₂, in a cell of charge +2, at the O vacancy of amorphous Al₂O₃ in a stack of Al₂O₃ on GaN(0001), by its depth at interface 1, the Ga face, (0001), of GaN under Al₂O₃", "H in the O vacancy + H on a nearby anion → the vacancy + H₂, in a cell of charge +2, at the vacancy that O207 leaves in a stack of Al₂O₃ on Al₀.₂₅Ga₀.₇₅N(0001), and in stacks of the same bonding, by the channel's share of Al"], "model": "The clean cell has 285 atoms and is 11.5 × 11.5 Å in the plane. It repeats 13 Å of GaN and 11 Å of amorphous Al₂O₃, with no vacuum. The cell is a periodic stack of 13 Å of GaN(0001), at its own r²SCAN lattice in the plane, and 11 Å of amorphous Al₂O₃, of about 3.2 g/cm³. The channel's two faces have 14 Ga–O, 12 N–Al, 3 N–H and 1 Ga–H bonds. The film has just enough oxygen to close every shell. The learned potentials NEP89 and PET-MAD melted the film and cooled it over about 110 ps, with restraints that kept the faces' chosen bonds, the layers and a small dipole, and hindered its crystallising. It was chosen from several such quenches for a clean gap and a weak field in the channel, in r²SCAN. r²SCAN made and undid 24 defects in it, to let it settle, and relaxed its atoms and its period. A real interface has many local structures, and this is only one model. The disorder of so small a cell leaves a built-in field of about 0.9 V/nm in the film, in HSE06, which shifts its levels with depth. The Al₂O₃ has partly ordered, following the crystal, with its O in five planes, so it is no true glass, though its band edges are taken as the glass's.", "method": "Plane-wave PAW DFT in our DFT code, with waves that fade out about a cutoff of 510 eV and end at 561, the one k-point (¼, ¼, ¼) and 0.01 eV of Gaussian smearing. A model of springs sketched routes for this step, with its possible partners and the sides from which they meet. A learned potential followed those, and proposed 4 routes. The meta-GGA r²SCAN took a single point at each one's top, and relaxed the ends of each, with all atoms free in a fixed lattice. It ran a climbing-image nudged elastic band of five inner images on 2 of them, and the one with about the lowest top is given, with a preference for the named bonds and for low ends. That path dipped under an end, so it was run again from the dip. The screened hybrid HSE06 then relaxed that route's ends and band again. The values in the double range-separated hybrid HISS are single points on HSE06's structures. A charge's periodic images are removed by this study's own solution of Komsa and Pasquarello's model for layered dielectrics. A band edge is the bulk's in the same functional, lined up by the potential in its layer. Every functional's start, top and end were solved with a search for lower electronic states. This is one step at one site of one model, and another mechanism can be lower. The energies have no vibrations, tunnelling or temperature.", "known_errors": "Against 10 measured activation energies of H₂'s reaction with dangling bonds and of the H's loss, with zero-point terms, HSE06 was 0.35 eV off on average (16% of their size). That missed our marks, but beat predicting no change between like cases. The others' mean misses were: HISS 0.36 eV (17%), r²SCAN 0.39 eV (18%). At the Si and Ge of a channel, its barriers counted from H₂ in the gas were on average 0.33 eV too low (21%), and its energies to free an H atom 0.48 eV too high (18%). Some of the measured barriers count from H₂ dissolved in the oxide, which could move that first error by 0.1 eV (6%) either way. Those are all in Si, SiGe, SiC or SiO₂, and no other material's, passivant's or step's energy was checked. In 162 cases drawn at random, a wider search from another seed found a top over 0.1 eV lower in r²SCAN for 11, by up to 1.05 eV (65% of its barrier). In 124 cases, VASP's r²SCAN barrier on the same structures differed by 0.01 eV on average (0.9%).", "conventions": "The reaction energy is the end's less the start's. Each is this route's own local minimum, with the reactants or the products side by side, and their lowest form can lie well under it. Atoms keep their numbers in the clean stack, but for added ones and the site's own H, which follow those, and z runs across the layers. Each near atom is given in one periodic image, so a bond may cross the cell's edge. An IAO charge is an atom's charge in our DFT code's intrinsic atomic orbitals. This thin cell's gap is wider than the bulk's, so it can hold a carrier on atoms that it would leave in a thick layer.", "bonds_in_HSE06": {"broken": ["O181–Al209", "O217–H287", "Al218–H286", "Al224–O245", "Al231–O284"], "formed": ["O180–Al283", "O217–Al224", "O238–Al279", "Al283–O284", "H286–H287"]}, "barrier_eV": {"HSE06": 1.19, "HISS": 1.3, "r²SCAN": 1.01}, "reverse_barrier_eV": {"HSE06": 0.3, "HISS": 0.41, "r²SCAN": 0.23}, "reaction_energy_eV": {"HSE06": 0.88, "HISS": 0.89, "r²SCAN": 0.77}, "agreement_of_the_functionals": {"spread_of_the_barrier": "0.29 eV, or 24% of HSE06's barrier", "all_give_the_reaction_energy_one_sign": true}, "paths": {"HSE06": {"distance_along_it_angstrom": [0.0, 0.98, 1.89, 2.86, 3.77, 4.28, 5.1], "uncorrected_energy_eV": [0.0, 0.05, 0.19, 1.14, 0.89, 0.85, 0.83], "lengths_angstrom": {"Al174–H286": [3.54, 3.6, 3.7, 3.41, 3.77, 3.82, 3.29], "Al178–H286": [2.8, 2.88, 2.96, 3.21, 2.81, 2.83, 3.44], "O180–Al283": [2.53, 2.39, 2.12, 2.06, 2.06, 2.06, 2.06], "O181–Al209": [2.09, 2.16, 2.32, 2.47, 2.5, 2.51, 2.51], "O217–Al224": [3.06, 2.8, 2.38, 1.97, 1.88, 1.87, 1.87], "O217–H287": [0.97, 0.96, 0.97, 1.46, 2.29, 2.58, 2.89], "Al218–H286": [1.59, 1.62, 1.62, 1.92, 2.07, 2.03, 2.04], "Al224–O245": [1.95, 2.02, 2.49, 2.9, 2.96, 2.98, 2.98], "Al231–O284": [2.02, 2.23, 2.59, 2.57, 2.5, 2.43, 2.43], "O238–Al279": [2.58, 2.52, 2.31, 2.18, 2.18, 2.17, 2.17], "Al283–O284": [2.48, 2.21, 2.06, 2.04, 2.08, 2.11, 2.12], "H286–H287": [2.49, 1.92, 1.82, 0.9, 0.76, 0.76, 0.76]}}, "r²SCAN": {"distance_along_it_angstrom": [0.0, 0.71, 1.44, 2.34, 3.09, 4.26, 5.2], "uncorrected_energy_eV": [0.0, 0.02, 0.02, 0.19, 0.96, 0.74, 0.72], "lengths_angstrom": {"Al174–H286": [3.53, 3.56, 3.62, 3.68, 3.41, 3.83, 3.25], "Al178–H286": [2.79, 2.85, 2.9, 3.01, 3.2, 2.78, 3.46], "O180–Al283": [2.51, 2.45, 2.24, 2.08, 2.06, 2.04, 2.04], "O181–Al209": [2.1, 2.13, 2.22, 2.39, 2.48, 2.52, 2.52], "O217–Al224": [3.05, 2.84, 2.72, 2.21, 1.97, 1.87, 1.87], "O217–H287": [0.97, 0.96, 0.97, 0.98, 1.48, 2.53, 2.85], "Al218–H286": [1.6, 1.61, 1.61, 1.63, 1.91, 2.03, 2.05], "Al224–O245": [1.95, 2.0, 2.06, 2.69, 2.89, 2.97, 2.97], "Al231–O284": [2.05, 2.11, 2.62, 2.64, 2.62, 2.57, 2.57], "O238–Al279": [2.57, 2.54, 2.46, 2.23, 2.18, 2.17, 2.16], "Al283–O284": [2.44, 2.3, 2.09, 2.02, 2.03, 2.08, 2.09], "H286–H287": [2.47, 1.99, 1.88, 1.71, 0.9, 0.76, 0.76]}}}, "hydrogen's_vibrations_in_r²SCAN": {"moving_atoms_with_all_others_held": ["H286", "H287"], "harmonic_modes_per_cm": {"start": [664, 700, 806, 1063, 1825, 3337], "top": [335, 590, 689, 1131, 1227, 2180], "end": [261, 324, 414, 622, 917, 4116]}, "note": "The top's unstable mode needs atoms that are held here, so it isn't among these, and the top's zero-point term keeps a mode too many.", "zero_point_energy_to_add_eV": {"barrier": {"H": -0.139, "D": -0.098}, "reverse_barrier": {"H": -0.031, "D": -0.022}, "reaction_energy": {"H": -0.108, "D": -0.076}}}, "rates": {"about": "Estimates as (kT/h) exp(−barrier/kT), with any zero-point term above, and with no entropy or tunnelling. They are for atoms that already lie as at that end, so the supply of a reactant isn't in them. A barrier under 0.15 eV has none, nor has a path with no top between its ends, or an end that is held or that lies over a dip. The isotope ratio is from the harmonic partition functions of the modes above. An error of 0.1 eV is a factor of 18 at 125 °C, and of 6 at 400 °C.", "forward at 125 °C": {"log10_per_second": {"HSE06": -0.4, "HISS": -1.8, "r²SCAN": 1.9}, "spread_in_decades": 3.7, "rate_over_that_with_D_for_every_moving_H": 2.8}, "forward at 400 °C": {"log10_per_second": {"HSE06": 5.3, "HISS": 4.5, "r²SCAN": 6.6}, "spread_in_decades": 2.1, "rate_over_that_with_D_for_every_moving_H": 1.7}, "reverse at 125 °C": {"log10_per_second": {"HSE06": 9.5, "HISS": 8.1, "r²SCAN": 10.4}, "spread_in_decades": 2.3, "rate_over_that_with_D_for_every_moving_H": 1.7}, "reverse at 400 °C": {"log10_per_second": {"HSE06": 11.1, "HISS": 10.3, "r²SCAN": 11.7}, "spread_in_decades": 1.4, "rate_over_that_with_D_for_every_moving_H": 1.5}}, "electrons_in_HSE06": {"gap of GaN, eV": 3.21, "start": {"iao_charges": {"H286": -0.26, "H287": 0.38, "Al174": 1.33, "Al218": 1.16, "Al178": 1.37, "O217": -0.81}}, "top": {"iao_charges": {"H286": -0.19, "H287": 0.25, "Al174": 1.32, "Al218": 1.35, "Al178": 1.36, "O217": -0.84}, "localised orbitals over the valence edge of GaN": [{"eV": 4.41, "spin": "both", "filling": 0.0, "largest_shares": {"Al218": 0.13, "H286": 0.1, "H287": 0.09, "O217": 0.04}}]}, "end": {"iao_charges": {"H286": 0.12, "H287": 0.03, "Al174": 1.32, "Al218": 1.38, "Al178": 1.35, "O217": -0.92}}}, "ends_in_HSE06": {"start": [{"atom": "H286", "bonds_angstrom": {"Al218": 1.594}}, {"atom": "H287", "bonds_angstrom": {"O217": 0.971}}, {"atom": "Al174", "bonds_angstrom": {"O169": 1.785, "O206": 1.799, "O217": 1.837, "O181": 1.903, "O238": 1.958}}, {"atom": "Al218", "bonds_angstrom": {"H286": 1.594, "O278": 1.737, "O175": 1.821, "O274": 1.83}, "bond_angles_degrees": [102.6, 108.8, 109.7, 110.3, 112.3, 113.0]}, {"atom": "Al178", "bonds_angstrom": {"O197": 1.757, "O170": 1.79, "O281": 1.834, "O263": 1.881}, "bond_angles_degrees": [85.1, 95.8, 103.3, 110.1, 124.5, 140.9]}, {"atom": "O217", "bonds_angstrom": {"H287": 0.971, "Al209": 1.752, "Al174": 1.837}, "bond_angles_degrees": [99.4, 121.0, 128.9]}], "end": [{"atom": "H286", "bonds_angstrom": {"H287": 0.762}}, {"atom": "H287", "bonds_angstrom": {"H286": 0.762}}, {"atom": "Al174", "bonds_angstrom": {"O169": 1.757, "O206": 1.825, "O181": 1.849, "O217": 1.858, "O238": 2.001}}, {"atom": "Al218", "bonds_angstrom": {"O278": 1.7, "O175": 1.731, "O274": 1.735}, "bond_angles_degrees": [109.0, 115.7, 124.3]}, {"atom": "Al178", "bonds_angstrom": {"O197": 1.762, "O170": 1.769, "O281": 1.837, "O263": 1.85}, "bond_angles_degrees": [86.7, 96.0, 103.9, 111.0, 130.4, 131.2]}, {"atom": "O217", "bonds_angstrom": {"Al209": 1.716, "Al174": 1.858, "Al224": 1.868}, "bond_angles_degrees": [96.7, 103.1, 138.5]}]}, "near_atoms_in_HSE06_angstrom": {"start": {"H287": [-0.77, -0.81, 0.88], "H286": [0.42, 1.2, 0.0], "O217": [-0.97, -1.26, 0.04], "Al224": [0.85, -1.79, 2.44], "O206": [0.35, -1.02, -2.17], "O205": [-0.49, -0.44, 2.47], "Al174": [0.3, -2.24, -0.84], "Al218": [1.78, 2.0, -0.19], "O169": [1.27, -2.24, 0.66], "Al209": [-2.39, -2.2, -0.37], "Al273": [-0.22, 1.38, 2.77], "O234": [-2.49, -1.44, -2.0], "O281": [-0.6, 2.8, 1.7], "O175": [3.17, 1.03, 0.48], "O215": [1.57, 1.77, 2.53], "O278": [2.1, 2.36, -1.86], "O177": [3.07, -0.11, -1.85], "Al178": [-1.59, 3.13, 0.2], "O197": [-1.52, 2.96, -1.55], "O233": [-3.72, -1.06, 0.17], "O170": [-2.97, 2.09, 0.66], "Al195": [-2.36, -0.36, 3.03], "O181": [-1.05, -3.46, -1.37], "O274": [1.74, 3.67, 0.57], "O172": [-0.03, -3.5, 2.56], "O239": [-2.23, -3.65, 0.74], "O238": [1.69, -3.4, -1.6], "Al283": [2.52, -3.44, 0.06], "O245": [0.94, -1.91, 4.38], "Al248": [-1.11, 4.35, 2.47], "O263": [-1.42, 4.94, 0.68], "Al231": [1.73, 5.21, -0.32], "O193": [-2.82, 3.93, 2.67], "Al279": [3.69, -3.48, -3.23], "O180": [4.38, -3.84, -1.61], "O284": [3.92, -5.47, 0.29]}, "top, those over 0.1 Å from the start": {"H287": [0.0, 0.0, 0.0], "H286": [0.39, 0.81, -0.06], "O217": [-0.54, -1.34, 0.22], "Al224": [0.64, -1.67, 1.76], "O206": [0.4, -1.13, -2.24], "O205": [-0.51, -0.34, 2.52], "Al174": [0.48, -2.46, -1.01], "Al218": [1.87, 2.03, -0.13], "O169": [1.57, -2.42, 0.36], "Al209": [-2.16, -1.95, -0.13], "O234": [-2.36, -1.37, -1.8], "O215": [1.54, 1.82, 2.43], "Al178": [-1.72, 3.21, 0.21], "O233": [-3.63, -0.97, 0.24], "O170": [-3.05, 2.15, 0.7], "O181": [-0.88, -3.62, -1.43], "O172": [0.01, -3.35, 2.38], "O239": [-2.16, -3.56, 0.7], "O238": [1.83, -3.6, -1.82], "Al283": [2.88, -3.65, -0.06], "O245": [0.89, -1.86, 4.65], "Al231": [1.45, 5.12, -0.38], "Al279": [3.55, -3.52, -3.16], "O180": [4.31, -3.77, -1.54], "O284": [4.09, -5.24, 0.34]}, "end, those over 0.1 Å from the start": {"H287": [0.33, 1.2, 0.08], "H286": [0.61, 0.81, -0.52], "O217": [-0.62, -1.52, 0.27], "Al224": [0.58, -1.66, 1.7], "O205": [-0.5, -0.31, 2.5], "Al174": [0.42, -2.44, -0.97], "Al218": [2.07, 2.19, -0.13], "O169": [1.59, -2.34, 0.33], "Al209": [-2.22, -2.0, -0.11], "O234": [-2.37, -1.41, -1.8], "O281": [-0.62, 2.8, 1.6], "O215": [1.55, 1.84, 2.42], "Al178": [-1.73, 3.22, 0.2], "O233": [-3.67, -0.99, 0.23], "O170": [-3.05, 2.15, 0.69], "O181": [-0.89, -3.66, -1.45], "O172": [0.01, -3.36, 2.37], "O238": [1.82, -3.58, -1.82], "Al283": [2.85, -3.59, -0.09], "O245": [0.88, -1.85, 4.66], "Al231": [1.5, 5.2, -0.38], "Al279": [3.53, -3.52, -3.15], "O180": [4.3, -3.77, -1.53], "O284": [4.05, -5.29, 0.33]}}, "other_routes_in_r²SCAN": ["Its end relaxed to quite another structure.", "Its top lies 1.10 eV over the given one's."], "run_times": ["r²SCAN relaxation in our DFT code (285 atoms): 92 s on 16 vCPUs (AMD EPYC).", "r²SCAN single point with a search for lower states in our DFT code, 4 runs (285 to 286 atoms): 141 to 216 s each on 16 vCPUs (AMD EPYC, Intel Xeon).", "sketches of the reaction's routes from a model of springs: 5 s on 2 vCPUs (AMD EPYC).", "searches for saddles and their ends with a learned potential, and not DFT (286 atoms): 103 s on one shared H100.", "r²SCAN single point in our DFT code, 4 runs (286 atoms): 53 to 124 s each on 16 vCPUs (AMD EPYC, Intel Xeon).", "r²SCAN relaxation of a reaction's end in our DFT code, 10 runs (286 atoms): 75 to 1,047 s each on 16 vCPUs (AMD EPYC, Intel Xeon).", "r²SCAN elastic band in our DFT code, 3 runs (286 atoms): 1,508 to 2,960 s each on 16 vCPUs (AMD EPYC, Intel Xeon).", "HSE06 relaxation in our DFT code (285 atoms): 342 s on 16 vCPUs (AMD EPYC).", "HSE06 single point with a search for lower states in our DFT code (285 atoms): 611 s on 32 vCPUs (AMD EPYC).", "HSE06 relaxation of a reaction's end in our DFT code, 2 runs (286 atoms): 1,098 to 1,132 s each on 16 vCPUs (Intel Xeon).", "HSE06 elastic band in our DFT code (286 atoms): 121 s on one H100.", "HSE06 single point with a search for lower states in our DFT code, 3 runs (286 atoms): 39 to 44 s each on one H100.", "HISS single point with a search for lower states in our DFT code, 3 runs (286 atoms): 53 to 54 s each on one H100.", "HISS single point with a search for lower states in our DFT code (285 atoms): 607 s on 32 vCPUs (AMD EPYC).", "r²SCAN displacements of hydrogen in our DFT code, 3 runs (286 atoms): 398 to 545 s each on 16 vCPUs (AMD EPYC, Intel Xeon)."]}